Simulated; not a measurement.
{"material": "amorphous Tb₀.₉Ta₀.₁O₁.₃₇N₀.₁₅ on GaN", "family": "amorphous insulators on GaN and silicon carbide", "design": {"channel": "GaN", "host": "Tb", "guest": "Ta", "share": 0.1, "nitrogen": 0.1}, "what": "one cell of amorphous Tb₀.₉Ta₀.₁O₁.₃₇N₀.₁₅", "formula": "Ta4Tb36N6O55", "method": "Quenched from the melt with the learned potential PET-MAD, which also gave the vibrations, and relaxed with its cell in r²SCAN (our DFT code). The gap with vibrations is from one snapshot, so its difference from the gap at rest is noisy. A gap is at Γ. It passes over one filled level for every 20 anions, and up to as many empty ones that are spread over fewer than ten atoms. The optical permittivity is from r²SCAN in VASP.", "check_against_measurements": {"summary": "Barriers for holes were compared with 18 photoemission values from three groups, mostly of simple oxides on GaN. A change of insulator within one group's values was 0.63 eV off, against 1.03 eV for predicting no change, but among the metal oxides alone it was hardly better than predicting no change. Barriers for electrons failed the same check (1.6 eV off, no better than no change), and oxynitrides, the interface's own dipole and the other properties are unchecked.", "properties": {"barrier for holes": {"bar": "missed, with an error in a change of 0.63 eV, where 0.5 was allowed and predicting no change gives 1.03", "least_change_taken_as_resolved": "0.65 eV"}}, "failed": {"barrier for electrons": "an error in a change of 1.63 eV, against a bar of 0.50 and 1.60 for predicting no change"}}, "known_limit": "Against 12 measured cases on GaN and SiC, ten of this method's conduction edges were within about 0.8 eV, as often high as low. MgO's was about 3 eV too low, and that of an oxide of Al and Ti 1.5 eV too high. So a change in the barrier for electrons between insulators was no better than predicting none. Where our DFT code holds a lanthanide's 4f shell in the core, it uses pslibrary's PAW files with an added f projector. That projector was set by agreement with VASP, so a repeat in VASP isn't wholly independent.", "caveats": ["The learned potential treated Tb as Y. DFT has Tb with its 4f shell in the core, so the edges leave out any 4f levels.", "By our own rule, a cell is partly crystallised if its cations' strongest Bragg peak is over half a perfect crystal's. Glassy ones have 0.15 to 0.4 of it, and some lie between.", "The hybrid's gaps of these glasses can miss those of real films by about 2 eV either way. Silica's is 9.9 eV against a measured 8.9 (Afanas'ev and Stesmans, 2000), and MgO's barriers on GaN are 2.3 eV for holes and 0.1 for electrons, against a measured 1.2 and 2.8 (Supardan and colleagues, 2019)."], "quench_ps": 13.8, "partly_crystallised": true, "density_g_cm3": 7.999, "optical_permittivity_zz": 4.147, "gap_ev": {"r2scan": 3.408, "hse06": 4.197, "dielectric_dependent_pbe0": 4.853, "dielectric_dependent_pbe0_with_vibrations": 4.602}, "cations": {"Ta": {"anions_around": 5.5, "median_bond_angstrom": 1.98}, "Tb": {"anions_around": 6.083, "median_bond_angstrom": 2.302}}, "largest_force_left_ev_angstrom": 0.012, "structure_from_learned_potential": {"lattice_angstrom": [[11.519, 0.0, 0.0], [0.0, 11.519, 0.0], [0.0, 0.0, 11.519]], "sites_fractional": [["Ta", 0.0816, 0.9599, 0.7118], ["Tb", 0.7766, 0.7901, 0.0954], ["Tb", 0.7704, 0.3306, 0.2056], ["O", 0.7648, 0.2951, 0.4076], ["Tb", 0.9947, 0.9072, 0.2886], ["O", 0.5099, 0.402, 0.8357], ["O", 0.8354, 0.7773, 0.2935], ["Tb", 0.6539, 0.6804, 0.6231], ["O", 0.1781, 0.5788, 0.1429], ["Tb", 0.5492, 0.5719, 0.1988], ["O", 0.9622, 0.2631, 0.5368], ["Tb", 0.1154, 0.6872, 0.5532], ["O", 0.2184, 0.9051, 0.8209], ["O", 0.4881, 0.9378, 0.9737], ["N", 0.1867, 0.0478, 0.615], ["Tb", 0.0069, 0.2035, 0.3574], ["O", 0.964, 0.5788, 0.7209], ["Tb", 0.387, 0.4749, 0.7091], ["Ta", 0.1705, 0.4437, 0.4624], ["Tb", 0.6195, 0.4241, 0.4508], ["Tb", 0.326, 0.5941, 0.0098], ["Tb", 0.854, 0.3331, 0.9061], ["O", 0.2355, 0.2751, 0.0948], ["O", 0.6437, 0.9124, 0.1862], ["O", 0.5957, 0.8115, 0.4913], ["O", 0.9425, 0.0451, 0.6458], ["O", 0.254, 0.5824, 0.4227], ["Tb", 0.1102, 0.5069, 0.8205], ["Tb", 0.6282, 0.0692, 0.0357], ["O", 0.4909, 0.2874, 0.3731], ["Tb", 0.2257, 0.7362, 0.2454], ["Tb", 0.8826, 0.7347, 0.7891], ["Tb", 0.8846, 0.4428, 0.6138], ["O", 0.509, 0.56, 0.3795], ["Tb", 0.3265, 0.7562, 0.7451], ["N", 0.6162, 0.0649, 0.4324], ["Tb", 0.2453, 0.0894, 0.1901], ["Tb", 0.8301, 0.0204, 0.8106], ["O", 0.7051, 0.1055, 0.6786], ["Tb", 0.1172, 0.8988, 0.9922], ["O", 0.2343, 0.3534, 0.5975], ["N", 0.2509, 0.8972, 0.1343], ["Tb", 0.11, 0.3997, 0.1759], ["O", 0.8839, 0.6703, 0.9769], ["O", 0.782, 0.1613, 0.9314], ["O", 0.4597, 0.1184, 0.668], ["O", 0.3664, 0.8373, 0.3438], ["Tb", 0.394, 0.3107, 0.971], ["Tb", 0.5816, 0.972, 0.6139], ["O", 0.7344, 0.9138, 0.9573], ["O", 0.0265, 0.3302, 0.8012], ["N", 0.1617, 0.3271, 0.349], ["O", 0.7366, 0.4109, 0.028], ["O", 0.87, 0.0273, 0.3743], ["Tb", 0.8011, 0.1407, 0.5178], ["O", 0.5183, 0.1696, 0.9114], ["O", 0.0554, 0.0917, 0.8217], ["Tb", 0.6213, 0.5236, 0.929], ["Tb", 0.3843, 0.0395, 0.8311], ["O", 0.6445, 0.186, 0.1955], ["O", 0.2819, 0.4474, 0.8852], ["O", 0.9603, 0.5518, 0.1995], ["O", 0.5017, 0.354, 0.6025], ["N", 0.7556, 0.5524, 0.5255], ["O", 0.2246, 0.5949, 0.6911], ["O", 0.4464, 0.0753, 0.1755], ["O", 0.6324, 0.6825, 0.0556], ["Tb", 0.0875, 0.2116, 0.6645], ["O", 0.0239, 0.4592, 0.9964], ["Tb", 0.1167, 0.2123, 0.9511], ["Ta", 0.5276, 0.1414, 0.3135], ["O", 0.7144, 0.4973, 0.2757], ["Tb", 0.8586, 0.5928, 0.359], ["N", 0.0229, 0.5172, 0.4766], ["Tb", 0.5891, 0.806, 0.8755], ["O", 0.3657, 0.0949, 0.3883], ["O", 0.6982, 0.6482, 0.8075], ["O", 0.0235, 0.815, 0.6505], ["Tb", 0.3772, 0.2226, 0.5321], ["O", 0.4716, 0.8821, 0.7401], ["O", 0.279, 0.7972, 0.5669], ["Tb", 0.4431, 0.8764, 0.1524], ["O", 0.9685, 0.8895, 0.8563], ["O", 0.3994, 0.6867, 0.164], ["O", 0.4696, 0.631, 0.6364], ["O", 0.1089, 0.8056, 0.3897], ["Tb", 0.4196, 0.7006, 0.4613], ["O", 0.7615, 0.3631, 0.7489], ["O", 0.2775, 0.1915, 0.8666], ["Ta", 0.0177, 0.6225, 0.0608], ["O", 0.1187, 0.0512, 0.3317], ["O", 0.4678, 0.4693, 0.0643], ["Tb", 0.5967, 0.2531, 0.7492], ["O", 0.7253, 0.8564, 0.7128], ["O", 0.4388, 0.67, 0.8797], ["O", 0.02, 0.785, 0.1299], ["Tb", 0.2465, 0.9507, 0.4522], ["O", 0.9548, 0.2852, 0.1965], ["O", 0.0918, 0.0697, 0.0709], ["Tb", 0.7043, 0.9053, 0.3598], ["O", 0.1348, 0.6686, 0.9383]]}, "structure_after_r2scan": {"lattice_angstrom": [[11.348, -0.43, 0.123], [-0.43, 11.548, 0.269], [0.123, 0.269, 11.761]], "sites_fractional": [["Ta", 0.0977, 0.9805, 0.7058], ["Tb", 0.78, 0.7951, 0.0951], ["Tb", 0.7905, 0.3496, 0.1899], ["O", 0.724, 0.3162, 0.5633], ["Tb", 0.0097, 0.907, 0.265], ["O", 0.4877, 0.3957, 0.8242], ["O", 0.8366, 0.7811, 0.2829], ["Tb", 0.6589, 0.7039, 0.6233], ["O", 0.1648, 0.5701, 0.1322], ["Tb", 0.5449, 0.5491, 0.1922], ["O", 0.9699, 0.2669, 0.5088], ["Tb", 0.1052, 0.6908, 0.5565], ["O", 0.2264, 0.9121, 0.801], ["O", 0.5052, 0.9382, 0.9817], ["N", 0.185, 0.076, 0.5878], ["Tb", 0.0359, 0.1767, 0.3594], ["O", 0.969, 0.6039, 0.7047], ["Tb", 0.3718, 0.4782, 0.7022], ["Ta", 0.157, 0.4493, 0.4592], ["Tb", 0.608, 0.4395, 0.4613], ["Tb", 0.3223, 0.5858, 0.0064], ["Tb", 0.8507, 0.3454, 0.9059], ["O", 0.1992, 0.2609, 0.0845], ["O", 0.6585, 0.9202, 0.1871], ["O", 0.5938, 0.8325, 0.4925], ["O", 0.9445, 0.0673, 0.6556], ["O", 0.2497, 0.5911, 0.4244], ["Tb", 0.0974, 0.5123, 0.8145], ["Tb", 0.6422, 0.0741, 0.0427], ["O", 0.4966, 0.2831, 0.3728], ["Tb", 0.2191, 0.7192, 0.2442], ["Tb", 0.8897, 0.7446, 0.7891], ["Tb", 0.864, 0.4542, 0.6176], ["O", 0.5103, 0.5726, 0.3702], ["Tb", 0.331, 0.7613, 0.7379], ["N", 0.6539, 0.082, 0.4239], ["Tb", 0.2664, 0.0599, 0.145], ["Tb", 0.8265, 0.0207, 0.8062], ["O", 0.6893, 0.1002, 0.6881], ["Tb", 0.1275, 0.865, 0.9782], ["O", 0.2223, 0.3664, 0.5941], ["N", 0.2654, 0.8712, 0.1114], ["Tb", 0.1087, 0.3857, 0.1736], ["O", 0.8848, 0.677, 0.9774], ["O", 0.8433, 0.16, 0.9492], ["O", 0.4423, 0.1346, 0.6756], ["O", 0.3654, 0.8331, 0.3302], ["Tb", 0.3728, 0.3011, 0.9627], ["Tb", 0.5437, 0.9986, 0.587], ["O", 0.7399, 0.9209, 0.9602], ["O", 0.9834, 0.359, 0.7593], ["N", 0.1721, 0.3425, 0.3465], ["O", 0.7298, 0.4154, 0.031], ["O", 0.899, 0.0206, 0.3717], ["Tb", 0.8046, 0.1503, 0.5372], ["O", 0.5347, 0.1771, 0.9137], ["O", 0.0907, 0.1166, 0.8131], ["Tb", 0.618, 0.5087, 0.9116], ["Tb", 0.4053, 0.0348, 0.8501], ["O", 0.6561, 0.1972, 0.1974], ["O", 0.2631, 0.4369, 0.8787], ["O", 0.9338, 0.5196, 0.1907], ["O", 0.4746, 0.366, 0.5954], ["N", 0.7515, 0.5799, 0.5209], ["O", 0.2203, 0.6014, 0.6871], ["O", 0.4551, 0.0603, 0.2007], ["O", 0.6282, 0.6831, 0.0633], ["Tb", 0.073, 0.2327, 0.6603], ["O", 0.0035, 0.4512, 0.9878], ["Tb", 0.0594, 0.1584, 0.9872], ["Ta", 0.5435, 0.1421, 0.3213], ["O", 0.7117, 0.4741, 0.2933], ["Tb", 0.8599, 0.5995, 0.3569], ["N", 0.0102, 0.522, 0.4693], ["Tb", 0.5967, 0.8072, 0.8743], ["O", 0.4161, 0.0659, 0.4428], ["O", 0.6952, 0.655, 0.8082], ["O", 0.0372, 0.84, 0.6419], ["Tb", 0.3571, 0.2225, 0.5302], ["O", 0.4857, 0.8901, 0.7433], ["O", 0.2894, 0.8038, 0.5617], ["Tb", 0.4599, 0.8533, 0.1554], ["O", 0.9798, 0.9077, 0.849], ["O", 0.3967, 0.6631, 0.1645], ["O", 0.4703, 0.6396, 0.6338], ["O", 0.1074, 0.7998, 0.382], ["Tb", 0.4244, 0.7054, 0.4559], ["O", 0.7322, 0.4068, 0.7851], ["O", 0.279, 0.1118, 0.9597], ["Ta", 0.0061, 0.6073, 0.0608], ["O", 0.1558, 0.0451, 0.3076], ["O", 0.4509, 0.4531, 0.0558], ["Tb", 0.5928, 0.2713, 0.7234], ["O", 0.7501, 0.858, 0.7218], ["O", 0.4351, 0.6725, 0.8755], ["O", 0.0306, 0.7543, 0.1378], ["Tb", 0.2516, 0.9457, 0.4423], ["O", 0.9573, 0.2586, 0.2069], ["O", 0.0563, 0.0039, 0.0893], ["Tb", 0.7243, 0.9143, 0.3595], ["O", 0.1282, 0.6674, 0.9315]]}, "run_times": ["r²SCAN and HSE06 on the channel's crystal in our DFT code (4 atoms): 11 s on 16 vCPUs (Intel Xeon).", "melt, quench and vibrations of the glass with PET-MAD, 6 runs (101 atoms): 936 to 1,481 s each on 4 vCPUs (AMD EPYC, Intel Xeon).", "r²SCAN relaxation of the glass in our DFT code, 6 runs (101 atoms): 205 to 539 s each on 16 vCPUs (AMD EPYC, Intel Xeon).", "levels of the glass in our DFT code, once with HSE06 and twice with dielectric-dependent PBE0, 6 runs (101 atoms): 246 to 624 s each on 16 vCPUs (AMD EPYC, Intel Xeon).", "melt and quench of the insulator on the channel with PET-MAD, 10 runs (280 atoms): 684 to 1,571 s each on 16 vCPUs (AMD EPYC, Intel Xeon).", "r²SCAN relaxation of the stack in our DFT code, 10 runs (370 atoms): 398 to 1,507 s each on 16 vCPUs (AMD EPYC, Intel Xeon)."]}